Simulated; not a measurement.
{"series": "Interstitials at the 30° Shockley partial (S core) in ZnS", "what_changes": "the defect", "about": "These values are gathered from the members' own records, and the series may have further members that aren't given here. A pair of members is compared in the methods that have both. The methods disagree on it if two put it in opposite orders, each by more than any stated margin, and it's otherwise too close to tell if one is within that margin. Signs are counted likewise. A percentage is null where the mean size is within the margin. Agreement between methods doesn't show that they're right.", "quantities": [{"quantity": "the binding energy at the best place found, with the Fermi level at mid-gap unless a note says otherwise, in eV (positive for attraction)", "methods_and_checks": ["Plane-wave PAW DFT, on periodic arrays of dislocations 1 to 4 nm apart. r²SCAN relaxed the structures, and the other methods are single points. This kind of calculation missed its small check against measurements. In Si, r²SCAN binds neutral O 44% and neutral B 90% more strongly than measured, and neutral Au 53% more weakly, though measurements average over sites. A weaker check of sites, mostly against images of nitride alloys, passed with 9 of 10: in eight cases in GaN, AlN and diamond (four from one experiment) r²SCAN puts the solute on the observed side of the core, as its size alone would, and in GaN it picks the dislocation that gathers more Al, but not the one that gathers more Mg. Binding energies in other hosts, and the charge levels, are unchecked."], "members": [{"member": "H", "note": "Its charge is +1 at the core and +1 in the perfect crystal. Its record lists doubts.", "r²SCAN": 2.08, "HSE06": 2.14, "dielectric-dependent r²SCAN hybrid": 2.16}, {"member": "Li", "note": "Its charge is +1 at the core and +1 in the perfect crystal. Its record lists doubts.", "r²SCAN": 1.21, "HSE06": 1.24, "dielectric-dependent r²SCAN hybrid": 1.28}, {"member": "Na", "note": "Its charge is +1 at the core and +1 in the perfect crystal. Its record lists doubts.", "r²SCAN": 1.67, "HSE06": 1.7, "dielectric-dependent r²SCAN hybrid": 1.72}, {"member": "Cl", "note": "Its charge is +1 at the core and +1 in the perfect crystal. Its record lists doubts.", "r²SCAN": 2.64, "HSE06": 2.75, "dielectric-dependent r²SCAN hybrid": 2.71}, {"member": "Cu", "note": "Its charge is +1 at the core and +1 in the perfect crystal. Its record lists doubts.", "r²SCAN": 1.85, "HSE06": 1.83, "dielectric-dependent r²SCAN hybrid": 1.88}, {"member": "Ag", "note": "Its charge is +1 at the core and +1 in the perfect crystal. Its record lists doubts.", "r²SCAN": 2.16, "HSE06": 2.22, "dielectric-dependent r²SCAN hybrid": 2.22}], "agreement": {"margin": 0.03, "all methods": {"on_each_member's_sign": {"agree": 6, "disagree": 0}, "on_each_pair's_order": {"agree": 15, "disagree": 0}}, "HSE06 against r²SCAN": {"on_each_member's_sign": {"agree": 6, "disagree": 0}, "on_each_pair's_order": {"agree": 15, "disagree": 0}, "mean_difference": 0.045, "mean_absolute_difference_as_percent_of_the_mean_size": 2.7, "mean_absolute_difference_in_changes_between_members_as_percent_of_their_mean_size": 8.7}, "dielectric-dependent r²SCAN hybrid against r²SCAN": {"on_each_member's_sign": {"agree": 6, "disagree": 0}, "on_each_pair's_order": {"agree": 15, "disagree": 0}, "mean_difference": 0.06, "mean_absolute_difference_as_percent_of_the_mean_size": 3.1, "mean_absolute_difference_in_changes_between_members_as_percent_of_their_mean_size": 3.6}}}]}